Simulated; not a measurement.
{"material": "amorphous Fe₆₅P₁₉B₁₆", "nominal_atomic_percent": {"B": 16.0, "Fe": 65.0, "P": 19.0}, "how_its_cells_were_made": "The learned potential PET-OMat-S 1.0 cooled 4 melts of about 100 atoms (starting temperature 2200 to 2500 K) at 62 to 68 K/ps, with its pressure corrected to DFT's, to 45% of their starting temperature, and then to 300 K in a few ps. VASP, in r²SCAN at one k-point, with collinear spin from a ferromagnetic start, then relaxed each glass's atoms and volume at 0 K. So fast a quench leaves more disorder than a real glass has, and the composition may really crystallise or unmix.", "cell": "Number 3 of 4. One cell's values scatter about the glass's.", "atoms_in_the_cell": {"B": 16, "Fe": 63, "P": 18}, "structure": {"method": "A learned potential's quench, relaxed in r²SCAN by VASP.", "cubic_cell_side_angstrom": 10.153, "positions_angstrom": {"B": [[7.37, 1.18, 4.2], [2.11, 2.48, 8.2], [1.77, 6.05, 7.31], [0.21, 0.92, 2.75], [0.4, 0.03, 5.24], [5.66, 8.32, 7.0], [6.15, 1.93, 2.99], [5.46, 5.12, 4.41], [6.9, 6.07, 1.59], [2.43, 0.86, 7.75], [7.19, 7.19, 0.22], [5.05, 2.98, 2.08], [4.18, 8.58, 6.17], [3.79, 2.2, 0.93], [10.14, 1.7, 1.12], [7.7, 5.38, 7.45]], "Fe": [[2.1, 3.36, 0.01], [2.57, 7.35, 5.45], [8.8, 10.03, 6.18], [5.49, 1.38, 4.99], [2.29, 9.66, 6.23], [0.55, 5.69, 9.59], [9.53, 3.64, 0.52], [0.98, 6.55, 3.27], [9.28, 4.31, 3.31], [7.21, 5.94, 3.67], [7.26, 3.91, 1.7], [8.34, 1.76, 2.38], [3.43, 4.92, 6.44], [5.95, 1.57, 0.82], [3.04, 3.58, 2.27], [3.41, 5.57, 3.98], [4.8, 3.88, 0.07], [3.09, 2.31, 6.3], [5.2, 7.34, 2.48], [5.22, 4.98, 2.39], [7.63, 7.26, 6.01], [9.75, 9.85, 1.17], [1.89, 8.37, 1.23], [0.65, 1.48, 6.79], [4.35, 9.0, 4.16], [9.35, 1.85, 4.56], [9.65, 6.07, 7.46], [8.39, 1.57, 10.1], [6.54, 9.54, 5.53], [8.38, 4.61, 5.71], [8.02, 5.43, 9.57], [2.09, 0.89, 1.22], [7.74, 8.04, 1.95], [1.0, 5.35, 5.49], [1.1, 4.05, 7.75], [8.83, 3.61, 8.14], [9.04, 5.99, 1.58], [6.31, 10.03, 2.84], [6.94, 3.49, 4.14], [7.11, 9.49, 8.03], [0.61, 1.45, 9.27], [4.45, 3.33, 4.28], [9.2, 7.74, 9.81], [2.94, 5.38, 9.0], [3.01, 5.89, 1.36], [6.03, 4.83, 6.32], [3.65, 7.31, 7.66], [0.8, 2.86, 2.53], [6.4, 1.84, 8.39], [7.52, 2.1, 6.19], [4.56, 0.24, 7.05], [3.06, 9.56, 9.07], [3.78, 1.81, 9.08], [4.15, 1.21, 2.71], [6.65, 7.02, 8.27], [8.85, 9.7, 3.72], [5.2, 6.93, 5.37], [5.73, 8.73, 0.42], [1.22, 9.29, 3.51], [1.19, 7.92, 7.92], [1.54, 1.52, 4.3], [5.35, 6.24, 0.15], [0.18, 8.1, 5.59]], "P": [[9.3, 6.31, 4.64], [7.1, 3.36, 9.7], [8.65, 1.2, 7.96], [3.5, 7.49, 9.96], [5.28, 0.16, 9.21], [6.79, 8.1, 3.94], [7.53, 9.96, 0.94], [2.14, 3.73, 4.49], [5.24, 2.75, 6.77], [0.87, 9.38, 9.63], [3.45, 0.74, 4.75], [9.0, 8.23, 7.58], [2.93, 7.59, 3.09], [9.87, 8.01, 2.31], [4.03, 9.41, 1.8], [0.99, 4.93, 1.65], [10.08, 3.43, 5.99], [5.04, 5.29, 8.24]]}}, "density": {"method": "The volume that VASP's r²SCAN gave after the learned potential's quench.", "known_error": "Against 31 measured amorphous metals it was 3% high on average, and its root-mean-square error in a change was 9%.", "g_per_cm3": 6.74}}